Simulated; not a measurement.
{"formula": "Li3Al2VO6", "space_group": "C2/m", "property": "magnetic ground state among collinear orders", "method": {"name": "r²SCAN+U (U = 1 eV on V)", "program": "dft", "known_error": "On oxides and halides with a U in our tests, it told rightly whether a magnet has a net moment or is an antiferromagnet in 158 of 184, missed measured ordered moments by 0.3 μB on average, and gave an order to 10 of 11 that really have none. Its competing phases and elements may have used any of our builds. Put on one zero, their energies agreed within 0.13 meV per atom in nine of ten, but about one magnetic run in fifty ended in another state."}, "notes": ["The moments are spins alone, and a site's is that within a sphere whose radius is about 0.4 of its atom's shortest bond.", "In our tests on oxides, the gap in r²SCAN with a U missed measured ones by 0.5 eV on average, and was about as often too wide as too narrow."], "caution": "Some of these results are doubtful; see the notes after them.", "values": {"magnetic_order": "antiferromagnetic", "kind_of_order_is_decided_in_this_method": true, "net_moment_μB_per_formula_unit": 0.0, "site_moments_μB": {"V": [1.53, -1.53]}, "list_of_orders": [{"order": "the ground state's order (spins opposed in 2/3 of the V–V pairs at 4.95 Å, all at 5.02 Å and all at 5.78 Å)", "energy_meV_per_magnetic_atom": -2.8}, {"order": "spins opposed in 2/3 of the V–V pairs at 4.95 Å, all at 5.02 Å and none at 5.78 Å", "energy_meV_per_magnetic_atom": -2.7}, {"order": "spins opposed in 2/3 of the V–V pairs at 4.95 Å, none at 5.02 Å and none at 5.78 Å", "energy_meV_per_magnetic_atom": -2.6}, {"order": "spins opposed in 2/3 of the V–V pairs at 4.95 Å, none at 5.02 Å and all at 5.78 Å", "energy_meV_per_magnetic_atom": -2.5}, {"order": "parallel spins", "energy_meV_per_magnetic_atom": 0}]}, "structure": {"cell": {"a": 4.95, "b": 8.571, "c": 5.022, "beta": 109.15}, "sites": [["Li", "2a", 0, 0, 0], ["Li", "4g", 0, 0.3294, 0], ["Al", "4h", 0, 0.1664, 0.5], ["V", "2d", 0, 0.5, 0.5], ["O", "4i", 0.2245, 0, 0.72], ["O", "8j", 0.2467, 0.3261, 0.7181]], "relaxed_in": "r²SCAN+U (U = 1 eV on V)", "starting_structure": "a calculated one from the Materials Project"}, "ground_state": {"method": "r²SCAN+U", "program": "dft", "energy_above_hull_meV_per_atom": 21}, "notes_on_the_results": {"notes": ["By their coarse meshes of k-points, the list's energies can be several meV off.", "Spins are opposed in 2/3 of the V–V pairs at 4.95 Å and in all at 5.02 Å.", "This is the lowest state found from seven collinear starts. The list's distances and energies, per V, are from rougher runs with fewer k-points, on the structure relaxed from parallel spins. With the full k-points, and relaxed only where that promised a gain, this state lies 2.8 meV per V below parallel spins. Relaxing this order promised next to no gain, so its structure is the one to which the parallel start relaxed. The list leaves out further states, from 0.0 up.", "The electrons with a U may settle in several states, and this is the lowest that a search found in this cell."]}}